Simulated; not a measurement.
{"formula": "Tb2S2IBr", "space_group": "Pmm2", "property": "relaxed structure and formation energy", "method": {"name": "r²SCAN+rVV10", "program": "our DFT code", "known_error": "On layered crystals in our tests, it missed measured formation enthalpies by 0.08 eV per atom and volumes by 1.9% on average. Its competing phases and elements may have used any of our builds. Put on one zero, their energies agreed within 0.13 meV per atom in nine of ten, but about one magnetic run in fifty ended in another state."}, "notes": ["The values with spin–orbit coupling rest on a further run, with no atom moved. All the others leave it out. In our tests on six compounds, our DFT code and VASP differed by 0.01 eV per atom on average in the coupling's effect on the formation energy.", "The hull is built from a list of measured and predicted phases of these elements, in the same method. Most of those were relaxed by a learned potential and then loosely by DFT, which in a few left the potential's cell as it was.", "A label such as Tb1 counts that element's sites, in the structure's order.", "Our list of phases has no other structure of this formula, so none was compared.", "Tb is calculated as trivalent, with its 4f electrons held in the core, so their moment and levels are left out. Its PAW file is pslibrary's, regenerated with an added f projector that was set by agreement with VASP.", "Holding 4f in the core leaves false steps in formation energy from one lanthanide to the next. The energy above the hull mostly cancels these steps. A frozen 4f shell overstates the lanthanides' contraction. In our r²SCAN tests against measured cells, insulators' volumes were typically 2% too large with Pr or Nd and 1 to 2% too small with Dy to Tm, against 0.5% too large with Y, La or Lu.", "The gap in r²SCAN+rVV10 is usually too narrow, but the 4f levels that are left out, above all Pr's and Tb's, can really lie inside a wide gap, and make the real one narrower still.", "With spin–orbit coupling a gap in r²SCAN+rVV10 is usually too narrow, so it needn't be nearer the real one than the gap without.", "Its values with spin–orbit coupling are our DFT code's without it, plus the changes that VASP finds in r²SCAN, since our DFT code can't add it with our PAW files that hold 4f electrons in the core."], "structure": {"cell": {"a": 4.132, "b": 5.367, "c": 8.579}, "sites": [["Tb", "1a", 0, 0, 0], ["Tb", "1d", 0.5, 0.5, 0.2642], ["S", "1b", 0, 0.5, 0.0539], ["S", "1c", 0.5, 0, 0.2124], ["I", "1b", 0, 0.5, 0.5228], ["Br", "1c", 0.5, 0, 0.7754]], "relaxed_in": "r²SCAN+rVV10", "before_relaxation": {"source": "a calculated one from the Open Quantum Materials Database", "space_group": "Pmm2", "cell": {"a": 4.15, "b": 5.396, "c": 9.088}, "sites": [["Tb", "1a", 0, 0, 0], ["Tb", "1d", 0.5, 0.5, 0.2538], ["S", "1b", 0, 0.5, 0.055], ["S", "1c", 0.5, 0, 0.2007], ["I", "1b", 0, 0.5, 0.5013], ["Br", "1c", 0.5, 0, 0.784]]}}, "values": {"formation_energy_eV_per_atom": -2.187, "energy_above_hull_meV_per_atom": 12, "band_gap_eV": 2.99, "gap_is_direct": true, "least_direct_gap_eV": 2.99, "density_g_per_cm3": 5.14, "volume_Å3_per_atom": 31.71, "magnetic_order_without_4f_moments": "none", "formation_energy_with_spin_orbit_eV_per_atom": -2.175, "band_gap_with_spin_orbit_eV": 2.83, "least_direct_gap_with_spin_orbit_eV": 2.83, "dimensions_of_bonding": 2, "is_polar": true, "nearest_neighbours_Å": {"Tb–S": 2.72, "Tb–Br": 2.83, "Tb–I": 3.03}, "neighbours": {"Tb1": "4 S (2 at 2.72 and 2 at 2.75 Å) and 2 Br at 2.83 Å [TbS₄Br₂ octahedron, angles 84 to 97°]", "Tb2": "4 S (2 at 2.72 and 2 at 2.74 Å) and 2 I at 3.03 Å [TbS₄I₂ octahedron, angles 84 to 98°]", "S1": "4 Tb (2 at 2.72 and 2 at 2.74 Å)", "S2": "4 Tb (2 at 2.72 and 2 at 2.75 Å)", "I": "2 Tb at 3.03 Å (86° apart)", "Br": "2 Tb at 2.83 Å (94° apart)"}, "lowest_mixture_of_other_formulas": [{"formula": "TbSBr", "space_group": "P2_1/c", "share_of_atoms": 0.5, "formation_energy_eV_per_atom": -2.317, "structure_is_from": "the Materials Project"}, {"formula": "Tb2S3", "space_group": "Pnma", "share_of_atoms": 0.278, "formation_energy_eV_per_atom": -2.447, "structure_is_from": "the Materials Project"}, {"formula": "TbI3", "space_group": "R-3", "share_of_atoms": 0.222, "formation_energy_eV_per_atom": -1.622, "structure_is_by_analogy": true}], "energy_above_that_mixture_meV_per_atom": 12}, "notes_on_the_results": {"notes": ["DFT reaches this structure both by itself and after a learned potential has taken the relaxation's first steps. No distortion of lower symmetry was looked for, except any that an order of spins or orbitals brings, so the crystal may be unstable against one.", "Through its 4 S and 2 Br, Tb1 shares edges with 6 Tb, and corners with 2 Tb (Tb–S–Tb 160°). Through its 4 S and 2 I, Tb2 shares edges with 6 Tb, and corners with 2 Tb (Tb–S–Tb 161°).", "The strongest bonds, judged by their lengths, form layers, and the shortest contact between those is I–Br at 4.02 Å.", "The formation energy is relative to hcp Tb (taken without spin, though weak 5d moments would lower that metal by about 20 meV per atom in r²SCAN with 4f frozen), orthorhombic S₈, solid I₂ and solid Br₂.", "No moments survive from a start with parallel spins.", "The band gap is direct, at Γ.", "In VASP's r²SCAN, the gap with spin–orbit coupling is 2.89 eV, against 3.05 eV without it. Its band edges weren't searched for again with spin–orbit coupling, so its gap with that may be too wide."]}, "run_times": {"relaxation_and_ground_state": ["The learned potential PET-OMat, first guess at the structure, which DFT may not use (6 atoms): 10 s on 4 vCPUs (AMD EPYC).", "Our DFT code, r²SCAN+rVV10 single point, 2 runs (6 atoms, 48 k-points, spin-polarised): 20 to 30 s each on 4 vCPUs (Intel Xeon).", "Our DFT code, r²SCAN+rVV10 relaxation, 4 runs (6 atoms): from 12 s (48 k-points, 2 steps) to 23 s (48 k-points, 8 steps) on 4 vCPUs (Intel Xeon), summing to 63 s.", "Our DFT code, r²SCAN+rVV10 relaxation (6 atoms, 210 k-points, 2 steps): 8 s on 16 vCPUs (Intel Xeon).", "Our DFT code, r²SCAN+rVV10 single point with band energies, 2 runs (6 atoms, 48 k-points): 8 s (bands at 12 k-points) and 21 s (bands at 84 k-points) on 4 vCPUs (Intel Xeon)."]}}